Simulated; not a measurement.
{"formula": "CsPmCdSe3", "space_group": "Cmcm", "property": "relaxed structure and formation energy", "method": {"name": "r²SCAN+rVV10", "program": "our DFT code"}, "notes": ["A learned potential took the relaxation's first steps, and DFT finished it. No distortion of lower symmetry was looked for, except any that an order of spins or orbitals brings, so the crystal may be unstable against one.", "The hull is built from a list of measured and predicted phases of these elements, in the same method. Most of those were relaxed by a learned potential and then loosely by DFT, which in a few left the potential's cell as it was.", "The density takes Pm's mass number as 145.", "A label such as Se1 counts that element's sites, in the structure's order.", "The formation energy is relative to bcc Cs, double hcp Pm, hcp Cd and trigonal Se.", "Our list of phases has no other structure of this formula, so none was compared.", "Pm is calculated as trivalent, with its 4f electrons held in the core, so their moment and levels are left out. Its PAW file is pslibrary's, regenerated with an added f projector that was set by agreement with VASP.", "Holding 4f in the core leaves false steps in formation energy from one lanthanide to the next. The energy above the hull mostly cancels these steps. A frozen 4f shell overstates the lanthanides' contraction. In our r²SCAN tests against measured cells, insulators' volumes were typically 2% too large with Pr or Nd and 1 to 2% too small with Dy to Tm, against 0.5% too large with Y, La or Lu.", "Promethium has no stable isotope, so this crystal is radioactive.", "The gap in r²SCAN+rVV10 is usually too narrow, but the 4f levels that are left out, above all Pr's and Tb's, can really lie inside a wide gap, and make the real one narrower still."], "structure": {"cell": {"a": 4.326, "b": 15.783, "c": 11.281}, "sites": [["Cs", "4c", 0, 0.2573, 0.25], ["Pm", "4a", 0, 0, 0], ["Cd", "4c", 0, 0.5416, 0.25], ["Se", "4c", 0, 0.9397, 0.25], ["Se", "8f", 0, 0.3765, 0.5497]], "relaxed_in": "r²SCAN+rVV10", "before_relaxation": {"source": "a guess, made by putting other elements into another crystal's structure, and relaxing or resizing it with learned potentials", "space_group": "Cmcm", "cell": {"a": 4.351, "b": 16.188, "c": 11.34}, "sites": [["Cs", "4c", 0, 0.2564, 0.25], ["Pm", "4a", 0, 0, 0], ["Cd", "4c", 0, 0.5373, 0.25], ["Se", "4c", 0, 0.9382, 0.25], ["Se", "8f", 0, 0.3816, 0.551]]}}, "values": {"formation_energy_eV_per_atom": -1.61, "energy_above_hull_meV_per_atom": 0, "band_gap_eV": 2.54, "gap_is_direct": true, "least_direct_gap_eV": 2.54, "density_g_per_cm3": 5.41, "volume_Å3_per_atom": 32.09, "magnetic_order_without_4f_moments": "none", "dimensions_of_bonding": 3, "is_polar": false, "nearest_neighbours_Å": {"Cd–Se": 2.6, "Pm–Se": 2.97, "Cs–Se": 3.6}, "neighbours": {"Cs": "8 Se (2 at 3.60, 4 at 3.77 and 2 at 3.87 Å)", "Pm": "6 Se (4 at 2.97 and 2 at 2.98 Å) [PmSe₆ octahedron, angles 86 to 94°]", "Cd": "4 Se (2 at 2.60 and 2 at 2.70 Å) [CdSe₄ tetrahedron, angles 107 to 120°]", "Se1": "2 Cd at 2.70 Å (107° apart), 2 Pm at 2.98 Å and 2 Cs at 3.60 Å", "Se2": "1 Cd at 2.60 Å, 2 Pm at 2.97 Å and 3 Cs (2 at 3.77 and 1 at 3.87 Å)"}, "shortest_distances_of_other_pairs_Å": {"Pm–Cd": 3.61}, "lowest_mixture_of_other_formulas": [{"formula": "CsPmSe2", "space_group": "R-3m", "share_of_atoms": 0.667, "formation_energy_eV_per_atom": -2.035, "structure_is_from": "Alexandria"}, {"formula": "CdSe", "space_group": "P6_3mc", "share_of_atoms": 0.333, "formation_energy_eV_per_atom": -0.726, "structure_is_from": "the Materials Project"}], "energy_above_that_mixture_meV_per_atom": -11}, "notes_on_the_results": {"notes": ["Through its 6 Se, Pm shares edges with 2 Pm and 4 Cd, and corners with 2 Pm (Pm–Se–Pm 143°). Through its 4 Se, Cd shares edges with 4 Pm, and corners with 2 Cd (Cd–Se–Cd 107°). That count leaves out Cs.", "The relaxed crystal is itself among the listed phases, one built by analogy with a form of CsSmCdSe₃.", "No moments survive from a start with parallel spins.", "The band gap is direct, at Γ."], "on_the_method": {"known_error": "On compounds with a large volume per atom in our tests, it missed measured formation enthalpies by 0.06 eV per atom and volumes by 1.7% on average. Its competing phases and elements may have used any of our builds. Put on one zero, their energies agreed within 0.13 meV per atom in nine of ten, but about one magnetic run in fifty ended in another state."}}, "run_times": {"relaxation_and_ground_state": ["The learned potential PET-OMat, first guess at the structure, which DFT may not use (12 atoms): 10 s on 4 vCPUs (AMD EPYC).", "Our DFT code, r²SCAN+rVV10 single point, 2 runs (12 atoms): 19 s (24 k-points, spin-polarised) and 25 s (120 k-points) on 4 vCPUs (Intel Xeon).", "Our DFT code, r²SCAN+rVV10 relaxation (12 atoms, 24 k-points, 6 steps): 28 s on 4 vCPUs (Intel Xeon).", "Our DFT code, r²SCAN+rVV10 single point with band energies (12 atoms, 24 k-points, bands at 49 k-points): 13 s on 16 vCPUs (Intel Xeon).", "Our DFT code, r²SCAN+rVV10 single point with band energies (12 atoms, 24 k-points, bands at 8 k-points): 11 s on 4 vCPUs (Intel Xeon).", "Together these used 9.7 vCPU-minutes."]}}